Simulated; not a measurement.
{"fragment": "SiCl3I", "formula": "SiCl3I", "face": "TaSi₂(10-12)", "about": "Part of a network of reactions for the thermal atomic layer deposition of TaSi2 on itself. The slab was cut from the crystal at rev-vdW-DF2's lattice (a = 4.800, c = 6.586 Å), and is 7.6 Å thick, with its lowest 52% of atoms held and Si outermost. In rev-vdW-DF2 it had the lowest surface energy of 24 endings of 6 low-index faces that aren't polar, each in its smallest cell, at chemical potentials midway between those of the film's equilibria with its two neighbouring solids. In rev-vdW-DF2's tests of this slab with Cl, CO and an adatom, a finer k-mesh than the energies' moved an energy of adsorption by up to 0.009 eV (0.6%), a wider cell (where the site was the same) by 0.01 eV (0.7%), and more held layers by 0.06 eV (3.8%), where the percentages are of those energies' mean size.", "method": "Plane-wave PAW DFT. rev-vdW-DF2 made the structures and vibrations, from starts that learned potentials proposed, and r²SCAN+rVV10, optB88-vdW and RPBE are single points on those structures. optB88-vdW is close kin to rev-vdW-DF2, so their agreement shows little, and RPBE has no dispersion, so it binds large fragments too weakly. A star marks what is adsorbed. Each fragment is alone in its cell on a clean face, where a film that grows is crowded and rough. Energies are electronic, with no zero-point energy unless they say so. The slab is Ta27Si60, with its lowest 45 atoms held, in a cell of 1.53 nm² by 27.5 Å, with a dipole correction. Its k-mesh is 2×2 shifted for structures and 3×3 shifted for energies, which are extrapolated from a Gaussian smearing of 0.2 eV. Each energy had a search for lower electronic states. rev-vdW-DF2's also tested for a magnet, and the other methods have spin only where it found one. Free molecules and solids were relaxed in rev-vdW-DF2 too, in cells and meshes of their own, and each method has one cutoff for them and the slab. Atoms count as bonded within 1.22 times the sum of their covalent radii plus 0.1 Å, and hollows of different stacking aren't told apart. Wavenumbers are with the slab held still, so by the reduced mass the stretch of a bond to one of its atoms is too low, by up to about half where that atom is much the lighter.", "search": "The learned potential PET-MAD relaxed 112 starts, which were made by bringing the free molecule down onto the face, so a form that lies behind a barrier isn't among them. It then tried 96 changes to the lowest. Another learned potential relaxed 144 more starts. DFT relaxed 5 of the proposed structures.", "known_errors": ["Against 9 binding energies of H, O and small molecules on Ru, Rh and Ir, derived from measurements, the mean absolute error was 0.33 eV (29% of the mean size) in rev-vdW-DF2, 0.49 (43%) in r²SCAN+rVV10, 0.33 (29%) in optB88-vdW and 0.29 (25%) in RPBE. In rev-vdW-DF2, all of them were too strong. RPBE's error is mostly that of NH₃ and two alkanes, which it binds too weakly or not at all. In rev-vdW-DF2, 7 differences between them of over 0.2 eV (0.61 on average) were 25% off, and 100% had the right sign. So rev-vdW-DF2 missed our pass mark (0.2 eV and 25%, with differences under 50% off and 85% right in sign). Trends between faces are barely tested. No measured case had a halogen, a precursor or a large ligand, or was on Mo or a compound.", "A random 75 early fragments were searched again, about three times as hard and from another seed. In rev-vdW-DF2 that found a state over 0.1 eV lower (3% of a mean formation energy) in 6 of them, by at most 0.8 eV. The larger ones among them had had about 50 to 65 starts on PET-MAD, where later ones have 112."], "adsorption_energy_eV": {"reaction": "SiCl3I(g) → SiCl3I*", "rev-vdW-DF2": -0.49, "r²SCAN+rVV10": -0.5, "optB88-vdW": -0.61, "RPBE": 0.26, "range": "0.87 eV, 187% of their mean size (0.12 eV without RPBE)", "signs": "differ, but only by RPBE's"}, "formation_energy_eV": {"reaction": "3 HCl(g) + SiH4(g) + HI(g) → SiCl3I* + 4 H2(g)", "rev-vdW-DF2": -3.49, "r²SCAN+rVV10": -3.64, "optB88-vdW": -3.7, "RPBE": -2.35, "range": "1.35 eV, 41% of their mean size (0.21 eV without RPBE)", "signs": "agree"}, "desorption": {"about": "Whole, by detailed balance with an ideal gas, assuming that every collision sticks with no barrier, on 15 sites a nm². It may react sooner. The adsorbate's atoms vibrate harmonically on a rigid slab, with imaginary modes and those under 50 cm⁻¹ raised to that, which understates the entropy of what is loosely bound.", "°C": [200, 300, 400], "rev-vdW-DF2_zero_point_change_on_adsorbing_eV": 0.02, "free_energy_of_adsorption_at_10_Pa_eV": {"rev-vdW-DF2": [0.79, 1.05, 1.3], "r²SCAN+rVV10": [0.79, 1.04, 1.29], "optB88-vdW": [0.68, 0.93, 1.18]}, "log10_rate_constant_per_s": {"rev-vdW-DF2": [12.2, 12.9, 13.3], "r²SCAN+rVV10": [12.1, 12.8, 13.3], "optB88-vdW": [10.9, 11.8, 12.5], "range": [1.3, 1.1, 0.8]}, "unbound_at_this_structure_or_too_weakly_bound_for_a_rate_in": ["RPBE"]}, "in_rev-vdW-DF2": {"bonded": "no bond to the slab", "bonds_to_the_slab_Å": "none, and the nearest contact is 3.68 Å", "own_bonds_Å": {"Cl1–Si2": 2.05, "Si2–Cl3": 2.04, "Si2–Cl4": 2.04, "Si2–I5": 2.43}, "bader_charge_e": -0.04, "bader_charges_e": {"Cl1": -0.73, "Si2": 2.59, "Cl3": -0.73, "Cl4": -0.71, "I5": -0.45}, "work_function_eV": {"clean": 4.94, "with_it": 4.86}, "largest_move_of_a_slab_atom_Å": 0.02, "wavenumbers_cm-1": "8 11 14 24 29 33 110 113 156 182 183 312 488 563 579", "poses_and_their_eV_above_it_on_the_structures_mesh": [["no bond to the slab", 0.0], ["I to 1 Ta", 0.01], ["I to 1 Ta", 0.03]], "structure_Å": "Cl1 0.00 0.00 2.94; Si2 -1.58 -1.09 3.65; Cl3 -1.57 -2.92 2.74; Cl4 -1.36 -1.34 5.66; I5 -3.67 0.06 3.15"}, "run_times": ["a search for a fragment's poses with the learned potential PET-MAD (92 atoms): 588 s on 16 vCPUs (AMD EPYC).", "relaxations with a learned potential, and not DFT (92 atoms): 20 s on one shared H100.", "rev-vdW-DF2 relaxation of a slab, 6 runs (87 to 92 atoms): 36 to 476 s each on 16 vCPUs (AMD EPYC).", "rev-vdW-DF2 single point on a slab, with a search for lower electronic states, 3 runs (87 to 92 atoms): 43 to 597 s each on 16 vCPUs (AMD EPYC).", "r²SCAN+rVV10 single point on a slab, with a search for lower electronic states, 2 runs (87 to 92 atoms): 309 to 342 s each on 16 vCPUs (AMD EPYC).", "optB88-vdW single point on a slab, with a search for lower electronic states, 2 runs (87 to 92 atoms): 106 to 115 s each on 16 vCPUs (AMD EPYC).", "RPBE single point on a slab, with a search for lower electronic states, 2 runs (87 to 92 atoms): 67 to 130 s each on 16 vCPUs (AMD EPYC).", "rev-vdW-DF2 force constants of an adsorbate by finite differences in the DFT code (92 atoms): 893 s on 16 vCPUs (AMD EPYC)."]}